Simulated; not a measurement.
{"formula": "BeP2", "space_group": "P4_12_12", "property": "piezoelectric response", "method": {"name": "r²SCAN, from the Berry phases and stresses of strained cells, the Born charges and the vibrations at Γ, at 0 K", "program": "dft", "known_error": "In our tests of r²SCAN on three crystals like wurtzite, d₃₃ was 2 to 20% from the measured one, and a soft crystal's coefficients, or those whose electrons' and atoms' parts largely cancel, can be much further off."}, "notes": ["The coefficients are the independent ones of one domain, in Voigt's notation, with x along a and y in the plane of a and b. e is for a held strain, and d for a free crystal. Both change sign in the inverted crystal.", "The remaining notes are on the crystal's structure and ground state.", "The gap in r²SCAN is typically 20 to 30% too narrow, by our tests."], "caution": "Some of these results are doubtful; see the notes after them.", "values": {"largest_longitudinal_e_C_per_m2": 0.0, "largest_longitudinal_d_pC_per_N": 0.0, "largest_shear_d_pC_per_N": 0.0, "size_of_hydrostatic_d_pC_per_N": 0.0, "largest_longitudinal_g_mV_m_per_N": 0.0, "largest_thickness_coupling_k2_percent": 0.0, "largest_shear_thickness_coupling_k2_percent": 0.0, "largest_clamped_film_e31f_C_per_m2": 0.0, "largest_harvesting_figure_GPa": 0.0, "e_C_per_m2": {"e14": 0.0}, "d_pC_per_N": {"d14": 0.0}, "elastic_constants_GPa": {"C11": 162, "C12": 62.7, "C13": 46.3, "C33": 155, "C44": 68.5, "C66": 91.0}}, "structure": {"cell": {"a": 4.798, "c": 17.114}, "sites": [["Be", "8b", 0.1467, 0.343, 0.303], ["P", "8b", 0.0083, 0.9827, 0.6257], ["P", "8b", 0.1696, 0.6798, 0.0525]], "relaxed_in": "r²SCAN", "starting_structure": "a guess, made by putting other elements into another crystal's structure, and relaxing or resizing it with learned potentials"}, "ground_state": {"method": "r²SCAN", "program": "dft", "energy_above_hull_meV_per_atom": 22, "magnetic_order": "none"}, "notes_on_the_results": {"notes": ["Its symmetry allows a shear response alone, and no longitudinal one. Of e₁₄, +0.03 comes from the electrons with the atoms held, and −0.03 from the atoms' shifts.", "A plate's most nearly longitudinal thickness vibration has a coupling k² of under 0.1%, however the plate is cut. A shear thickness vibration's k² is under 0.1% in any cut.", "In a film that its substrate holds in the plane, the transverse coefficient e₃₁,f, which is the charge on its faces for a stretch in the plane, is up to 0.00 C/m² in size, with the film's normal along (x, y, z) = (0.39, 0.91, 0.11). The harvesting figure e₃₁,f²/ε is under 0.1 GPa.", "The largest shear coefficient of any cut is 0.0 pC/N in size, with the field along any direction normal to c, and the shear in the plane normal to the field. The crystal isn't polar, so an equal pressure on all sides gives no polarisation.", "No total e here reaches 0.1 C/m², and two programs' values can differ by 0.02 C/m², so e and the figures that follow from it are rough.", "The remaining notes are on the crystal's structure and ground state.", "The crystal lies 22 meV per atom above another structure of this formula, one from the Materials Project in space group C2/c."]}, "run_times": {"this_property": ["r²SCAN DFPT Γ-point phonons, permittivity and Born charges with their ground state (24 atoms, 36 k-points, further k-points of its own for the field's response): 62 s on 16 vCPUs (AMD EPYC).", "r²SCAN single point with Berry-phase polarisation, 2 runs (24 atoms, 98 k-points): 23 to 34 s each on 4 vCPUs (AMD EPYC).", "r²SCAN single point with Berry-phase polarisation, 3 runs (24 atoms, 98 k-points): 9 to 11 s each on 16 vCPUs (AMD EPYC), summing to 30 s.", "Together these used 28 vCPU-minutes."]}}